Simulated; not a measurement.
{"material": "monolayer GaTe on Pt(111)", "family": "contacts to monolayer semiconductors", "design": {"channel": "GaTe", "contact": "Pt", "face": null}, "system": "monolayer GaTe on Pt(111)", "channel": "GaTe", "contact": "Pt", "contact_structure": "fcc", "contact_face": "(111)", "method": "One unstrained sheet on a slab of the contact, relaxed in r²SCAN+rVV10 by our DFT code, with 0.1 eV of Gaussian smearing, from a structure that the learned potential PET-MAD had chosen and relaxed. The free sheet's HSE06 band edges, with spin–orbit shifts from r²SCAN in VASP, are placed by the electrostatic potential at the sheet's innermost atoms. The values are the cells' weighted mean.", "check_against_measurements": {"summary": "Against published spectra of 18 monolayers on clean conductors (such as those of Bruix et al.), hole barriers were 0.20 eV off (root mean square, and 0.64 at worst), and the change from one channel to another 0.13 eV off, while three monolayer transistors' electron barriers (Xing et al. and Liu et al.) were 0.16 to 0.63 eV under the calculated ones. The change from one contact to another is much less sure: in those spectra it was 0.23 eV off, no better than predicting no change (0.20), and in devices, mostly of thicker flakes that were calculated as one sheet, it was 0.34 eV off against 0.42, a gain that rests on one laboratory's series, with only 5 of 14 large calculated changes measured at half their size or more. One more measured contact gave no result, as its relaxation didn't settle. A later comparison, with one spectrum each of MoSSe, WSSe, PtTe₂, phosphorene, arsenene and PbI₂ (such as that of Sakano et al.), was worse: their hole barriers were 0.38 eV off (0.73 for phosphorene), and a change of channel 0.41 eV, against 0.73 for predicting none. Beyond those, only the dichalcogenides of Mo and W, PtSe₂, InSe and GaSe were compared. The other properties, the metallic compounds and most of the other contacts weren't.", "properties": {"electron barrier": {"bar": "missed, with an error of 0.23 eV in a change of contact in spectra, against 0.20 for predicting no change, though it met the bar in devices and, over all the spectra, for a change of channel", "least_change_taken_as_resolved": "0.45 eV"}, "hole barrier": {"bar": "missed, with an error of 0.23 eV in a change of contact in spectra, against 0.20 for predicting no change, though it met the bar in devices and, over all the spectra, for a change of channel", "least_change_taken_as_resolved": "0.45 eV"}}, "failed": {"a barrier's change between two contacts, against spectra": "an error in a change of 0.23 eV, against a bar of 0.40 and 0.20 for predicting no change, though it beat that against devices"}}, "limits": "This is an ideal, clean and static contact to an undoped sheet, unlike a metal that is evaporated straight onto one. The free sheet's edges are moved rigidly, which leaves out the contact's screening of the gap and the mixing of their states. Barriers read from transistors can be far lower. Only pure Fe, Co and Ni have spin, and no charge density wave is looked for, though a contact's free top layer can relax into one. The sheet can shift one thin slab's work function by up to about 0.3 eV.", "caution": "Some of these results are doubtful; see the notes after them.", "definitions": "The electron barrier is the sheet's conduction edge less the Fermi level, and the hole barrier the Fermi level less its valence edge. The spacing is between the two facing planes of atoms. The work of separation parts the two without letting either relax.", "free_sheet": {"structure": "GaSe type", "lattice_A": [4.064, 4.064], "ionisation_energy_eV": 5.626, "electron_affinity_eV": 3.504}, "values": {"electron_barrier_eV": 0.946, "hole_barrier_eV": 1.176, "work_function_of_slab_underside_eV": 5.819, "vacuum_level_change_on_adding_sheet_eV": -1.356, "rigid_work_of_separation_J_per_m2": 1.279, "spacing_between_outer_planes_A": 2.421}, "cells": [{"contact_thickness": "4 planes", "contact_strains": [0.0078, 0.0078], "area_A2": 128.72, "weight": 0.5, "values": {"electron_barrier_eV": 0.97, "hole_barrier_eV": 1.152, "work_function_of_slab_underside_eV": 5.833, "vacuum_level_change_on_adding_sheet_eV": -1.347, "rigid_work_of_separation_J_per_m2": 1.242, "spacing_between_outer_planes_A": 2.44}, "largest_force_eV_per_A": 0.004, "structure_from_learned_potential": {"cell_A": [[12.192, 0.0, 0.0], [-6.096, 10.558, 0.0], [0.0, 0.0, 28.422]], "symbols": ["Ga", "Ga", "Te", "Te", "Ga", "Ga", "Te", "Te", "Ga", "Ga", "Te", "Te", "Ga", "Ga", "Te", "Te", "Ga", "Ga", "Te", "Te", "Ga", "Ga", "Te", "Te", "Ga", "Ga", "Te", "Te", "Ga", "Ga", "Te", "Te", "Ga", "Ga", "Te", "Te", "Pt", "Pt", "Pt", "Pt", "Pt", "Pt", "Pt", "Pt", "Pt", "Pt", "Pt", "Pt", "Pt", "Pt", "Pt", "Pt", "Pt", "Pt", "Pt", "Pt", "Pt", "Pt", "Pt", "Pt", "Pt", "Pt", "Pt", "Pt", "Pt", "Pt", "Pt", "Pt", "Pt", "Pt", "Pt", "Pt", "Pt", "Pt", "Pt", "Pt", "Pt", "Pt", "Pt", "Pt", "Pt", "Pt", "Pt", "Pt", "Pt", "Pt", "Pt", "Pt", "Pt", "Pt", "Pt", "Pt", "Pt", "Pt", "Pt", "Pt", "Pt", "Pt", "Pt", "Pt", "Pt", "Pt", "Pt", "Pt", "Pt", "Pt", "Pt", "Pt", "Pt", "Pt", "Pt", "Pt"], "positions_A": [[-0.372, 1.28, 20.066], [-0.338, 1.282, 17.624], [-0.398, 3.65, 21.311], [-0.397, 3.636, 16.369], [-2.467, 4.788, 20.054], [-2.512, 4.755, 17.609], [-2.454, 7.156, 21.309], [-2.518, 7.121, 16.389], [-4.478, 8.394, 20.064], [-4.519, 8.407, 17.622], [-4.471, 10.694, 21.422], [-4.467, 10.686, 16.171], [3.616, 1.285, 20.061], [3.623, 1.229, 17.618], [3.678, 3.657, 21.302], [3.74, 3.607, 16.39], [1.638, 4.813, 20.036], [1.662, 4.778, 17.6], [1.619, 7.177, 21.278], [1.618, 7.172, 16.448], [-0.438, 8.35, 20.04], [-0.469, 8.343, 17.604], [-0.418, 10.69, 21.32], [-0.403, 10.681, 16.336], [7.695, 1.35, 20.052], [7.704, 1.394, 17.605], [7.718, 3.655, 21.404], [7.72, 3.651, 16.126], [5.738, 4.834, 20.053], [5.781, 4.8, 17.608], [5.682, 7.187, 21.324], [5.675, 7.179, 16.34], [3.664, 8.374, 20.041], [3.676, 8.397, 17.605], [3.641, 10.714, 21.316], [3.651, 10.772, 16.366], [-3.515, 9.451, 13.819], [-3.186, 6.678, 13.85], [-0.953, 8.325, 13.767], [1.282, 9.997, 13.807], [-0.632, 5.56, 13.799], [1.609, 7.225, 13.854], [3.842, 8.893, 13.771], [-0.315, 2.791, 13.848], [1.933, 4.46, 13.765], [4.172, 6.118, 13.807], [6.417, 7.776, 13.844], [0.007, -0.009, 13.812], [2.238, 1.674, 13.814], [4.474, 3.345, 13.85], [6.738, 5.016, 13.798], [4.818, 0.555, 13.841], [7.047, 2.21, 13.801], [9.326, 3.886, 13.801], [9.632, 1.094, 13.847], [1.604, 0.185, 11.528], [-4.171, 7.965, 11.528], [-1.925, 9.632, 11.528], [6.417, 0.741, 11.528], [-1.604, 6.854, 11.528], [0.642, 8.521, 11.528], [2.888, 10.188, 11.528], [-1.283, 4.075, 11.528], [0.962, 5.742, 11.528], [3.208, 7.409, 11.528], [5.454, 9.076, 11.528], [11.229, 1.297, 11.528], [1.283, 2.964, 11.528], [3.529, 4.631, 11.528], [5.775, 6.298, 11.528], [3.85, 1.852, 11.528], [6.096, 3.519, 11.528], [8.342, 5.186, 11.528], [8.662, 2.408, 11.528], [0.642, 1.482, 9.282], [-5.133, 9.262, 9.282], [3.208, 0.37, 9.282], [5.454, 2.038, 9.282], [-2.567, 8.15, 9.282], [-0.321, 9.817, 9.282], [8.021, 0.926, 9.282], [-2.246, 5.372, 9.282], [0.0, 7.039, 9.282], [2.246, 8.706, 9.282], [4.492, 10.373, 9.282], [10.267, 2.593, 9.282], [0.321, 4.26, 9.282], [2.567, 5.927, 9.282], [4.812, 7.594, 9.282], [2.888, 3.149, 9.282], [5.133, 4.816, 9.282], [7.379, 6.483, 9.282], [7.7, 3.705, 9.282], [-0.321, 2.778, 7.0], [0.0, 0.0, 7.0], [2.246, 1.667, 7.0], [4.492, 3.334, 7.0], [-3.529, 9.447, 7.0], [4.812, 0.556, 7.0], [7.058, 2.223, 7.0], [-3.208, 6.668, 7.0], [-0.962, 8.335, 7.0], [1.283, 10.002, 7.0], [9.625, 1.111, 7.0], [9.304, 3.89, 7.0], [-0.642, 5.557, 7.0], [1.604, 7.224, 7.0], [3.85, 8.891, 7.0], [1.925, 4.446, 7.0], [4.171, 6.113, 7.0], [6.417, 7.78, 7.0], [6.737, 5.001, 7.0]]}, "structure_after_dft": {"cell_A": [[12.192, 0.0, 0.0], [-6.096, 10.558, 0.0], [0.0, 0.0, 28.422]], "symbols": ["Ga", "Ga", "Te", "Te", "Ga", "Ga", "Te", "Te", "Ga", "Ga", "Te", "Te", "Ga", "Ga", "Te", "Te", "Ga", "Ga", "Te", "Te", "Ga", "Ga", "Te", "Te", "Ga", "Ga", "Te", "Te", "Ga", "Ga", "Te", "Te", "Ga", "Ga", "Te", "Te", "Pt", "Pt", "Pt", "Pt", "Pt", "Pt", "Pt", "Pt", "Pt", "Pt", "Pt", "Pt", "Pt", "Pt", "Pt", "Pt", "Pt", "Pt", "Pt", "Pt", "Pt", "Pt", "Pt", "Pt", "Pt", "Pt", "Pt", "Pt", "Pt", "Pt", "Pt", "Pt", "Pt", "Pt", "Pt", "Pt", "Pt", "Pt", "Pt", "Pt", "Pt", "Pt", "Pt", "Pt", "Pt", "Pt", "Pt", "Pt", "Pt", "Pt", "Pt", "Pt", "Pt", "Pt", "Pt", "Pt", "Pt", "Pt", "Pt", "Pt", "Pt", "Pt", "Pt", "Pt", "Pt", "Pt", "Pt", "Pt", "Pt", "Pt", "Pt", "Pt", "Pt", "Pt", "Pt", "Pt"], "positions_A": [[-0.386, 1.286, 20.022], [-0.341, 1.307, 17.573], [-0.401, 3.645, 21.274], [-0.419, 3.67, 16.295], [-2.454, 4.802, 20.031], [-2.52, 4.792, 17.581], [-2.45, 7.164, 21.273], [-2.502, 7.154, 16.313], [-4.478, 8.367, 20.017], [-4.542, 8.395, 17.566], [-4.469, 10.687, 21.329], [-4.466, 10.692, 16.124], [3.64, 1.284, 20.018], [3.661, 1.206, 17.568], [3.67, 3.642, 21.271], [3.713, 3.597, 16.324], [1.636, 4.802, 20.012], [1.651, 4.768, 17.566], [1.621, 7.165, 21.242], [1.621, 7.166, 16.4], [-0.429, 8.348, 20.016], [-0.461, 8.355, 17.57], [-0.406, 10.687, 21.283], [-0.348, 10.673, 16.252], [7.714, 1.325, 20.026], [7.747, 1.383, 17.573], [7.724, 3.646, 21.338], [7.72, 3.653, 16.091], [5.72, 4.822, 20.035], [5.762, 4.777, 17.584], [5.689, 7.173, 21.287], [5.651, 7.137, 16.264], [3.669, 8.356, 20.022], [3.688, 8.38, 17.577], [3.655, 10.698, 21.282], [3.676, 10.73, 16.284], [-3.523, 9.455, 13.822], [-3.188, 6.675, 13.826], [-0.963, 8.32, 13.794], [1.267, 9.996, 13.838], [-0.629, 5.552, 13.828], [1.606, 7.222, 13.834], [3.836, 8.904, 13.804], [-0.319, 2.799, 13.829], [1.936, 4.455, 13.789], [4.173, 6.129, 13.836], [6.405, 7.772, 13.826], [0.006, -0.008, 13.822], [2.234, 1.67, 13.826], [4.47, 3.347, 13.829], [6.74, 5.014, 13.816], [4.82, 0.552, 13.826], [7.043, 2.219, 13.814], [9.316, 3.883, 13.816], [9.624, 1.098, 13.821], [1.604, 0.185, 11.535], [-4.171, 7.965, 11.535], [-1.925, 9.632, 11.535], [6.417, 0.741, 11.535], [-1.604, 6.854, 11.535], [0.642, 8.521, 11.535], [2.888, 10.188, 11.535], [-1.283, 4.075, 11.535], [0.962, 5.742, 11.535], [3.208, 7.409, 11.535], [5.454, 9.076, 11.535], [11.229, 1.297, 11.535], [1.283, 2.964, 11.535], [3.529, 4.631, 11.535], [5.775, 6.298, 11.535], [3.85, 1.852, 11.535], [6.096, 3.519, 11.535], [8.342, 5.186, 11.535], [8.662, 2.408, 11.535], [0.642, 1.482, 9.306], [-5.133, 9.262, 9.306], [3.208, 0.37, 9.306], [5.454, 2.038, 9.306], [-2.567, 8.15, 9.306], [-0.321, 9.817, 9.306], [8.021, 0.926, 9.306], [-2.246, 5.372, 9.306], [0.0, 7.039, 9.306], [2.246, 8.706, 9.306], [4.492, 10.373, 9.306], [10.267, 2.593, 9.306], [0.321, 4.26, 9.306], [2.567, 5.927, 9.306], [4.812, 7.594, 9.306], [2.888, 3.149, 9.306], [5.133, 4.816, 9.306], [7.379, 6.483, 9.306], [7.7, 3.705, 9.306], [-0.321, 2.778, 7.041], [0.0, 0.0, 7.041], [2.246, 1.667, 7.041], [4.492, 3.334, 7.041], [-3.529, 9.447, 7.041], [4.812, 0.556, 7.041], [7.058, 2.223, 7.041], [-3.208, 6.668, 7.041], [-0.962, 8.335, 7.041], [1.283, 10.002, 7.041], [9.625, 1.111, 7.041], [9.304, 3.89, 7.041], [-0.642, 5.557, 7.041], [1.604, 7.224, 7.041], [3.85, 8.891, 7.041], [1.925, 4.446, 7.041], [4.171, 6.113, 7.041], [6.417, 7.78, 7.041], [6.737, 5.001, 7.041]]}}, {"contact_thickness": "5 planes", "contact_strains": [0.0078, 0.0078], "area_A2": 128.72, "weight": 0.5, "values": {"electron_barrier_eV": 0.922, "hole_barrier_eV": 1.201, "work_function_of_slab_underside_eV": 5.805, "vacuum_level_change_on_adding_sheet_eV": -1.364, "rigid_work_of_separation_J_per_m2": 1.316, "spacing_between_outer_planes_A": 2.402}, "largest_force_eV_per_A": 0.017, "structure_from_learned_potential": {"cell_A": [[12.192, 0.0, 0.0], [-6.096, 10.558, 0.0], [0.0, 0.0, 30.688]], "symbols": ["Ga", "Ga", "Te", "Te", "Ga", "Ga", "Te", "Te", "Ga", "Ga", "Te", "Te", "Ga", "Ga", "Te", "Te", "Ga", "Ga", "Te", "Te", "Ga", "Ga", "Te", "Te", "Ga", "Ga", "Te", "Te", "Ga", "Ga", "Te", "Te", "Ga", "Ga", "Te", "Te", "Pt", "Pt", "Pt", "Pt", "Pt", "Pt", "Pt", "Pt", "Pt", "Pt", "Pt", "Pt", "Pt", "Pt", "Pt", "Pt", "Pt", "Pt", "Pt", "Pt", "Pt", "Pt", "Pt", "Pt", "Pt", "Pt", "Pt", "Pt", "Pt", "Pt", "Pt", "Pt", "Pt", "Pt", "Pt", "Pt", "Pt", "Pt", "Pt", "Pt", "Pt", "Pt", "Pt", "Pt", "Pt", "Pt", "Pt", "Pt", "Pt", "Pt", "Pt", "Pt", "Pt", "Pt", "Pt", "Pt", "Pt", "Pt", "Pt", "Pt", "Pt", "Pt", "Pt", "Pt", "Pt", "Pt", "Pt", "Pt", "Pt", "Pt", "Pt", "Pt", "Pt", "Pt", "Pt", "Pt", "Pt", "Pt", "Pt", "Pt", "Pt", "Pt", "Pt", "Pt", "Pt", "Pt", "Pt", "Pt", "Pt", "Pt", "Pt", "Pt", "Pt", "Pt", "Pt"], "positions_A": [[-0.372, 1.28, 22.332], [-0.338, 1.283, 19.889], [-0.399, 3.651, 23.578], [-0.398, 3.638, 18.635], [-2.468, 4.789, 22.321], [-2.514, 4.757, 19.876], [-2.455, 7.157, 23.576], [-2.519, 7.123, 18.655], [-4.478, 8.396, 22.33], [-4.519, 8.409, 19.887], [-4.472, 10.696, 23.688], [-4.468, 10.687, 18.435], [3.615, 1.286, 22.326], [3.623, 1.229, 19.883], [3.678, 3.658, 23.569], [3.739, 3.608, 18.657], [1.637, 4.813, 22.302], [1.66, 4.778, 19.867], [1.619, 7.178, 23.544], [1.618, 7.173, 18.714], [-0.439, 8.352, 22.306], [-0.47, 8.344, 19.871], [-0.418, 10.692, 23.587], [-0.402, 10.682, 18.602], [7.694, 1.351, 22.318], [7.704, 1.396, 19.871], [7.718, 3.656, 23.67], [7.72, 3.652, 18.391], [5.737, 4.835, 22.32], [5.78, 4.8, 19.874], [5.682, 7.188, 23.59], [5.674, 7.179, 18.607], [3.664, 8.375, 22.308], [3.676, 8.398, 19.871], [3.64, 10.716, 23.582], [3.65, 10.772, 18.634], [-3.516, 9.45, 16.089], [-3.185, 6.678, 16.12], [-0.953, 8.324, 16.037], [1.281, 9.996, 16.078], [-0.631, 5.56, 16.07], [1.609, 7.224, 16.123], [3.841, 8.893, 16.041], [-0.315, 2.791, 16.117], [1.933, 4.46, 16.035], [4.172, 6.119, 16.077], [6.416, 7.775, 16.113], [0.006, -0.009, 16.083], [2.238, 1.673, 16.084], [4.472, 3.345, 16.12], [6.738, 5.016, 16.068], [4.818, 0.554, 16.111], [7.046, 2.209, 16.071], [9.326, 3.885, 16.07], [9.632, 1.093, 16.116], [1.604, 0.185, 13.791], [-4.171, 7.965, 13.791], [-1.925, 9.632, 13.791], [6.417, 0.741, 13.791], [-1.604, 6.854, 13.791], [0.642, 8.521, 13.791], [2.888, 10.188, 13.791], [-1.283, 4.075, 13.791], [0.962, 5.742, 13.791], [3.208, 7.409, 13.791], [5.454, 9.076, 13.791], [11.229, 1.297, 13.791], [1.283, 2.964, 13.791], [3.529, 4.631, 13.791], [5.775, 6.298, 13.791], [3.85, 1.852, 13.791], [6.096, 3.519, 13.791], [8.342, 5.186, 13.791], [8.662, 2.408, 13.791], [0.642, 1.482, 11.537], [-5.133, 9.262, 11.537], [3.208, 0.37, 11.537], [5.454, 2.038, 11.537], [-2.567, 8.15, 11.537], [-0.321, 9.817, 11.537], [8.021, 0.926, 11.537], [-2.246, 5.372, 11.537], [0.0, 7.039, 11.537], [2.246, 8.706, 11.537], [4.492, 10.373, 11.537], [10.267, 2.593, 11.537], [0.321, 4.26, 11.537], [2.567, 5.927, 11.537], [4.812, 7.594, 11.537], [2.888, 3.149, 11.537], [5.133, 4.816, 11.537], [7.379, 6.483, 11.537], [7.7, 3.705, 11.537], [-0.321, 2.778, 9.288], [0.0, 0.0, 9.288], [2.246, 1.667, 9.288], [4.492, 3.334, 9.288], [-3.529, 9.447, 9.288], [4.812, 0.556, 9.288], [7.058, 2.223, 9.288], [-3.208, 6.668, 9.288], [-0.962, 8.335, 9.288], [1.283, 10.002, 9.288], [9.625, 1.111, 9.288], [9.304, 3.89, 9.288], [-0.642, 5.557, 9.288], [1.604, 7.224, 9.288], [3.85, 8.891, 9.288], [1.925, 4.446, 9.288], [4.171, 6.113, 9.288], [6.417, 7.78, 9.288], [6.737, 5.001, 9.288], [-1.283, 4.075, 7.0], [11.229, 1.297, 7.0], [1.283, 2.964, 7.0], [3.529, 4.631, 7.0], [1.604, 0.185, 7.0], [3.85, 1.852, 7.0], [6.096, 3.519, 7.0], [-4.171, 7.965, 7.0], [-1.925, 9.632, 7.0], [6.417, 0.741, 7.0], [8.662, 2.408, 7.0], [8.342, 5.186, 7.0], [-1.604, 6.854, 7.0], [0.642, 8.521, 7.0], [2.888, 10.188, 7.0], [0.962, 5.742, 7.0], [3.208, 7.409, 7.0], [5.454, 9.076, 7.0], [5.775, 6.298, 7.0]]}, "structure_after_dft": {"cell_A": [[12.192, 0.0, 0.0], [-6.096, 10.558, 0.0], [0.0, 0.0, 30.688]], "symbols": ["Ga", "Ga", "Te", "Te", "Ga", "Ga", "Te", "Te", "Ga", "Ga", "Te", "Te", "Ga", "Ga", "Te", "Te", "Ga", "Ga", "Te", "Te", "Ga", "Ga", "Te", "Te", "Ga", "Ga", "Te", "Te", "Ga", "Ga", "Te", "Te", "Ga", "Ga", "Te", "Te", "Pt", "Pt", "Pt", "Pt", "Pt", "Pt", "Pt", "Pt", "Pt", "Pt", "Pt", "Pt", "Pt", "Pt", "Pt", "Pt", "Pt", "Pt", "Pt", "Pt", "Pt", "Pt", "Pt", "Pt", "Pt", "Pt", "Pt", "Pt", "Pt", "Pt", "Pt", "Pt", "Pt", "Pt", "Pt", "Pt", "Pt", "Pt", "Pt", "Pt", "Pt", "Pt", "Pt", "Pt", "Pt", "Pt", "Pt", "Pt", "Pt", "Pt", "Pt", "Pt", "Pt", "Pt", "Pt", "Pt", "Pt", "Pt", "Pt", "Pt", "Pt", "Pt", "Pt", "Pt", "Pt", "Pt", "Pt", "Pt", "Pt", "Pt", "Pt", "Pt", "Pt", "Pt", "Pt", "Pt", "Pt", "Pt", "Pt", "Pt", "Pt", "Pt", "Pt", "Pt", "Pt", "Pt", "Pt", "Pt", "Pt", "Pt", "Pt", "Pt", "Pt", "Pt", "Pt"], "positions_A": [[-0.387, 1.288, 22.246], [-0.34, 1.329, 19.794], [-0.403, 3.645, 23.506], [-0.441, 3.7, 18.521], [-2.456, 4.808, 22.268], [-2.539, 4.814, 19.818], [-2.453, 7.171, 23.505], [-2.502, 7.175, 18.547], [-4.483, 8.366, 22.24], [-4.567, 8.39, 19.787], [-4.471, 10.687, 23.554], [-4.468, 10.696, 18.358], [3.642, 1.28, 22.245], [3.676, 1.186, 19.793], [3.664, 3.638, 23.503], [3.699, 3.584, 18.56], [1.633, 4.797, 22.24], [1.64, 4.76, 19.793], [1.62, 7.163, 23.464], [1.621, 7.164, 18.645], [-0.432, 8.353, 22.247], [-0.459, 8.367, 19.8], [-0.405, 10.688, 23.517], [-0.314, 10.675, 18.479], [7.719, 1.322, 22.261], [7.776, 1.384, 19.808], [7.725, 3.645, 23.573], [7.72, 3.653, 18.332], [5.717, 4.818, 22.274], [5.753, 4.752, 19.824], [5.69, 7.17, 23.524], [5.634, 7.102, 18.488], [3.674, 8.354, 22.256], [3.699, 8.371, 19.81], [3.661, 10.694, 23.515], [3.692, 10.713, 18.512], [-3.518, 9.457, 16.091], [-3.188, 6.672, 16.085], [-0.965, 8.315, 16.078], [1.263, 9.994, 16.117], [-0.625, 5.549, 16.11], [1.606, 7.222, 16.094], [3.833, 8.911, 16.09], [-0.317, 2.796, 16.087], [1.94, 4.456, 16.072], [4.174, 6.134, 16.116], [6.407, 7.776, 16.086], [0.007, -0.013, 16.094], [2.23, 1.673, 16.098], [4.471, 3.349, 16.088], [6.744, 5.016, 16.09], [4.817, 0.552, 16.087], [7.038, 2.221, 16.085], [9.316, 3.879, 16.088], [9.621, 1.102, 16.08], [1.604, 0.185, 13.793], [-4.171, 7.965, 13.793], [-1.925, 9.632, 13.793], [6.417, 0.741, 13.793], [-1.604, 6.854, 13.793], [0.642, 8.521, 13.793], [2.888, 10.188, 13.793], [-1.283, 4.075, 13.793], [0.962, 5.742, 13.793], [3.208, 7.409, 13.793], [5.454, 9.076, 13.793], [11.229, 1.297, 13.793], [1.283, 2.964, 13.793], [3.529, 4.631, 13.793], [5.775, 6.298, 13.793], [3.85, 1.852, 13.793], [6.096, 3.519, 13.793], [8.342, 5.186, 13.793], [8.662, 2.408, 13.793], [0.642, 1.482, 11.56], [-5.133, 9.262, 11.56], [3.208, 0.37, 11.56], [5.454, 2.038, 11.56], [-2.567, 8.15, 11.56], [-0.321, 9.817, 11.56], [8.021, 0.926, 11.56], [-2.246, 5.372, 11.56], [0.0, 7.039, 11.56], [2.246, 8.706, 11.56], [4.492, 10.373, 11.56], [10.267, 2.593, 11.56], [0.321, 4.26, 11.56], [2.567, 5.927, 11.56], [4.812, 7.594, 11.56], [2.888, 3.149, 11.56], [5.133, 4.816, 11.56], [7.379, 6.483, 11.56], [7.7, 3.705, 11.56], [-0.321, 2.778, 9.334], [0.0, 0.0, 9.334], [2.246, 1.667, 9.334], [4.492, 3.334, 9.334], [-3.529, 9.447, 9.334], [4.812, 0.556, 9.334], [7.058, 2.223, 9.334], [-3.208, 6.668, 9.334], [-0.962, 8.335, 9.334], [1.283, 10.002, 9.334], [9.625, 1.111, 9.334], [9.304, 3.89, 9.334], [-0.642, 5.557, 9.334], [1.604, 7.224, 9.334], [3.85, 8.891, 9.334], [1.925, 4.446, 9.334], [4.171, 6.113, 9.334], [6.417, 7.78, 9.334], [6.737, 5.001, 9.334], [-1.283, 4.075, 7.064], [11.229, 1.297, 7.064], [1.283, 2.964, 7.064], [3.529, 4.631, 7.064], [1.604, 0.185, 7.064], [3.85, 1.852, 7.064], [6.096, 3.519, 7.064], [-4.171, 7.965, 7.064], [-1.925, 9.632, 7.064], [6.417, 0.741, 7.064], [8.662, 2.408, 7.064], [8.342, 5.186, 7.064], [-1.604, 6.854, 7.064], [0.642, 8.521, 7.064], [2.888, 10.188, 7.064], [0.962, 5.742, 7.064], [3.208, 7.409, 7.064], [5.454, 9.076, 7.064], [5.775, 6.298, 7.064]]}}], "notes_on_the_results": {"notes": ["the sheet is chemically bound, by over 1 J/m², so mixed states may lie in its gap, and the barriers only say where the free sheet's edges would lie"]}, "run_times": ["starting structure from the learned potential PET-MAD, 2 runs (112 to 131 atoms): 46 to 52 s each on 16 vCPUs (AMD EPYC).", "r²SCAN+rVV10 relaxation in our DFT code, 2 runs (112 to 131 atoms): 694 to 1,796 s each on 60 vCPUs (AMD EPYC, Intel Xeon).", "r²SCAN+rVV10 single point in our DFT code, 2 runs (112 to 131 atoms): 193 to 300 s each on 60 vCPUs (AMD EPYC, Intel Xeon).", "r²SCAN+rVV10 single points on the whole and its two parts in our DFT code, 2 runs (112 to 131 atoms): 220 to 404 s each on 60 vCPUs (AMD EPYC, Intel Xeon)."]}